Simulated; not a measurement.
{"formula": "Bi2MnTe4", "space_group": "R-3m", "property": "relaxed structure and ground state", "method": {"name": "MS2", "program": "VASP 6.6.1", "in_general": "The crystal is relaxed with density functional theory in VASP, a plane-wave PAW code, using MS2, a meta-GGA functional, with spin. DFT starts from a learned potential's guess (PET-MAD or PET-OMat) where that lies near the starting structure, and from the starting structure too where the guess goes far. A few collinear magnetic orders are tried wherever a moment survives, and the relaxation keeps the starting symmetry unless such an order lowers it. All this is at 0 K, for perfectly ordered crystals, without zero-point energy, spin–orbit coupling, a Hubbard U or long-range dispersion forces. VASP gives the energies, forces and stresses, and our own optimiser moves the atoms and the cell, with the stress corrected for the finite cutoff. In our tests, runs on one structure settled in states up to 0.17 eV per atom apart, and volumes were up to 8% too small.", "caveats": ["Spin–orbit coupling, which is left out, may narrow or close this gap. In our tests on 266 insulators with bismuth, pooled over methods from PBE and r²SCAN to hybrids and G₀W₀, it took 0.45 eV off the gap in the median, and up to 1.7."]}, "structure": {"cell": {"a": 4.286, "c": 41.219}, "sites": [["Bi", "6c", 0, 0, 0.4213], ["Mn", "3a", 0, 0, 0], ["Te", "6c", 0, 0, 0.1302], ["Te", "6c", 0, 0, 0.2968]], "relaxed_in": "MS2", "starting_structure": "a measured one from the Crystallography Open Database", "before_relaxation": {"space_group": "R-3m", "cell": {"a": 4.334, "c": 40.91}, "sites": [["Bi", "6c", 0, 0, 0.4249], ["Mn", "3a", 0, 0, 0], ["Te", "6c", 0, 0, 0.1333], ["Te", "6c", 0, 0, 0.2944]]}}, "values": {"volume_Å3_per_atom": 31.22, "density_g_per_cm3": 7.47, "formation_energy_eV_per_atom": -0.233, "band_gap_eV": 0.6, "least_direct_gap_eV": 0.73, "magnetic_order": "antiferromagnetic", "net_spin_moment_μB_per_formula_unit": 0.0, "largest_atomic_spin_moment_μB": 4.35}, "measured": ["Measured at an unlisted temperature: a = 4.334 Å and c = 40.910 Å (Lee et al., CrystEngComm, 2013; COD 7210230). The relaxed volume is 1.5% smaller. In the measured cell, the relaxed fractional coordinates put every atom within 0.15 Å of its measured place."], "notes_on_the_results": {"notes": ["Relaxed Bi₂MnTe₄: space group R-3m, 7 atoms in the primitive cell, 31.22 Å³ per atom, 7.47 g/cm³", "Neighbours: Bi has 6 Te (3 at 3.02 and 3 at 3.26 Å) [BiTe₆ octahedron, angles 82 to 94°]. Mn has 6 Te at 2.90 Å [MnTe₆ octahedron, angles 85 to 95°]. Te1 has 3 Bi at 3.02 Å. Te2 has 3 Mn at 2.90 Å and 3 Bi at 3.26 Å.", "The strongest bonds, judged by their lengths, form layers, and the shortest contact between those is Te–Te at 3.89 Å.", "DFT ends in this structure both from the starting structure and from a learned potential's guess.", "Formation energy: −0.233 eV per atom, from rhombohedral Bi (space group R-3m), antiferromagnetic distorted δ-Mn (space group I4/mmm, not its usual form) and trigonal Te (space group P3_121).", "Magnetism: antiferromagnetic, with no net moment. Spins are opposed in 2/3 of the Mn–Mn pairs at 4.29 Å. The spins form alternating (101) layers, 3.7 Å apart. The moments within atomic spheres, whose radii are about 0.4 of each atom's shortest bond and so grow with it, are Mn ±4.35 μB.", "This is the lowest state found from five collinear starts. On the structure to which parallel spins first relaxed, rougher runs with fewer k-points give the states these energies in meV per Mn, by the share of Mn–Mn pairs that are opposed: this order (2/3 at 4.29 Å, 2/3 at 7.43 Å and 1/3 at 14.12 Å), −7.1; 2/3 at 4.29 Å, 1/3 at 7.43 Å and 2/3 at 14.12 Å, −6.9; 2/3 at 4.29 Å, 2/3 at 7.43 Å and 2/3 at 14.12 Å, −6.5; none at 4.29 Å, none at 7.43 Å and all at 14.12 Å, −3.0; parallel, 0. With each relaxed and with the full k-points, this state lies 8.7 meV per Mn below parallel spins.", "This order strains the crystal by up to 0.2% and shifts atoms by up to 0.01 Å, which is averaged out in the structure above. Before that averaging, Mn has 6 Te (4 at 2.89 and 2 at 2.91 Å).", "Band gap (MS2): 0.60 eV, indirect. The least direct gap is 0.73 eV. That is in the zone of the magnetic cell, which is twice as large as the crystal's primitive cell and folds its bands. Spin–orbit coupling, which is left out, may narrow or close this gap. In our tests on 266 insulators with bismuth, pooled over methods from PBE and r²SCAN to hybrids and G₀W₀, it took 0.45 eV off the gap in the median, and up to 1.7."]}, "run_times": {"this_calculation": ["VASP, MS2 single point, 6 runs (7 atoms, spin-polarised, light settings): from 3.4 min (25 k-points) to 6.6 min (128 k-points) on 4 vCPUs (AMD EPYC), summing to 29 min.", "VASP, MS2 single point, 7 runs (spin-polarised): from 4.9 min (7 atoms, 128 k-points) to 25 min (28 atoms, 32 k-points, light settings) on 16 vCPUs (AMD EPYC), summing to 71 min.", "The learned potential PET-OMat, finite-difference Hessian to precondition DFT's relaxation, 5 runs: from 8 s to 11 s (both of those: 7 atoms) on 4 vCPUs (AMD EPYC), summing to 50 s.", "VASP, MS2 relaxation, 4 runs (7 atoms, spin-polarised): from 11 min (98 k-points, 3 steps) to 33 min (49 k-points, 8 steps) on 16 vCPUs, summing to 71 min.", "VASP, MS2 relaxation (14 atoms, 64 k-points, spin-polarised, 3 steps): 39 min on 32 vCPUs (AMD EPYC).", "VASP, MS2 single point with band energies (14 atoms, 64 k-points, bands at 201 k-points, spin-polarised): 64 min on 32 vCPUs (AMD EPYC).", "Together these used 95 vCPU-hours."]}}